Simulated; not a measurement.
{"formula": "CsVP2S7", "space_group": "C2", "property": "magnetic ground state among collinear orders", "method": {"name": "r²SCAN", "program": "dft", "known_error": "On insulators without a U in our tests, it told rightly whether a magnet has a net moment or is an antiferromagnet in 124 of 135, missed measured ordered moments by 0.4 μB on average, and gave an order to 9 of 22 that really have none. Its competing phases and elements may have used one too. Put on one zero, their energies agreed within 0.13 meV per atom in nine of ten, but about one magnetic run in fifty ended in another state."}, "notes": ["The moments are spins alone, and a site's is that within a sphere whose radius is about 0.4 of its atom's shortest bond."], "caution": "Some of these results are doubtful; see the notes after them.", "values": {"magnetic_order": "antiferromagnetic", "kind_of_order_is_decided_in_this_method": true, "net_moment_μB_per_formula_unit": 0.0, "site_moments_μB": {"V": [1.7, -1.7]}, "list_of_orders": [{"order": "the ground state's order (spins opposed in all of the V–V pairs at 6.49 Å and none at 6.94 Å)", "energy_meV_per_magnetic_atom": -3.6}, {"order": "spins opposed in all of the V–V pairs at 6.49 Å and all at 6.94 Å", "energy_meV_per_magnetic_atom": -3.5}, {"order": "spins opposed in half of the V–V pairs at 6.49 Å and all at 6.94 Å", "energy_meV_per_magnetic_atom": -2.3}, {"order": "spins opposed in half of the V–V pairs at 6.49 Å and none at 6.94 Å", "energy_meV_per_magnetic_atom": -2.3}, {"order": "parallel spins", "energy_meV_per_magnetic_atom": 0}]}, "structure": {"cell": {"a": 8.649, "b": 9.667, "c": 6.937, "beta": 97.58}, "sites": [["Cs", "2a", 0, 0, 0], ["V", "2b", 0, 0.6051, 0.5], ["P", "4c", 0.1977, 0.2492, 0.5785], ["S", "2b", 0, 0.1166, 0.5], ["S", "4c", 0.132, 0.4215, 0.7095], ["S", "4c", 0.1614, 0.6317, 0.2326], ["S", "4c", 0.1895, 0.7666, 0.6596]], "relaxed_in": "r²SCAN", "starting_structure": "a measured one from the Crystallography Open Database"}, "ground_state": {"method": "r²SCAN", "program": "dft", "energy_above_hull_meV_per_atom": 0}, "notes_on_the_results": {"notes": ["By their coarse meshes of k-points, the list's energies can be several meV off.", "Its volume ends 5% larger than in the measured structure from which it began, which is beyond the usual error.", "Spins are opposed in all of the V–V pairs at 6.49 Å and in none at 6.94 Å. The spins form alternating (010) layers, 4.8 Å apart.", "This is the lowest state found from seven collinear starts. The list's distances and energies, per V, are from rougher runs with fewer k-points, on the structure relaxed from parallel spins. With the full k-points, and relaxed only where that promised a gain, this state lies 3.5 meV per V below parallel spins. Relaxing this order promised next to no gain, so its structure is the one to which the parallel start relaxed. The list leaves out further states, from 0.0 up.", "Without a U, the gap in r²SCAN of a compound with moments on an open d shell can be several times too narrow."]}}